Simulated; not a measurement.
{"material": "amorphous SiO₂/largely crystalline HfO₂ with an oxide layer of 50% La and 50% Nb", "family": "dipole layers between amorphous silica and largely crystalline hafnia", "design": {"dopant": "La", "codopant": "Nb", "share": 50}, "added_cations_1e14_per_cm2": {"La": 3.63, "Nb": 3.63}, "method": "Learned potentials made this structure. NEP89 quenched the two films, and PET-MAD relaxed them, and then, with every mass set to 25 u, melted the middle of the stack at 5000 K, held it at 3200 K for 4.5 ps, cooled it to 1400 K in 9 ps and then to 100 K, and relaxed it. r²SCAN at 500 eV (PAW, Γ point, dipole correction) then relaxed it for up to 12 steps, towards 0.12 eV/Å. Atoms tagged 0 stayed where the potentials put them, and those tagged 2 moved as one body. The undoped stacks' and crystalline oxides' values were calculated beforehand in the DFT code, with the same PAW files. A threshold shift is the vacuum step of a blank, which is the same stack with a layer of HfO₂, less this stack's.", "check_against_measurements": "This method missed its check: for six elements, differences between mean shifts were 0.32 V off, where 0.25 was allowed and predicting no change gives 0.44. That supports a large change's direction, and not its size. The other quantities are unchecked. No measured shift was compared for Nb.", "limits": "There is no silicon channel, gate metal or fixed charge, and the layer was put at the interface by hand. The potentials have no explicit long-range electrostatics. PET-MAD's energies favour large dipoles more than r²SCAN's do, so it probably exaggerates differences between layers. The slab's free faces can set its gap. The melt's height is fixed by an assumed volume for each oxide, which the added thickness mostly repeats.", "note": "This is one small glass. Its step scatters from glass to glass by 0.6 to 1.2 V, depending on the layer, so only the mean of many is a prediction. A state's shares are as the DFT code divides it among the atoms, and another division would give other shares.", "zero_of_the_shifts": "The blank only adds HfO₂ to HfO₂, which should shift nothing, yet its vacuum step lies 0.26 ± 0.05 V from that of the stack with no layer, for an unknown cause. So the zero of these shifts is unsure by about that much, and those from the blank were mostly more negative than the measured ones.", "threshold_shift_of_all_cells_V": {"mean": -0.347, "standard_error": 0.067, "cells": 127, "mean_from_the_stack_with_no_layer": -0.077}, "r2SCAN": {"vacuum_step_hafnia_less_silica_eV": -1.169, "slab_gap_eV": 3.481, "highest_filled_state_shares": {"O": 0.95, "Si": 0.0, "Hf": 0.05, "Nb": 0.0, "La": 0.0}, "lowest_empty_state_shares": {"O": 0.3, "Si": 0.0, "Hf": 0.03, "Nb": 0.65, "La": 0.01}, "threshold_shift_V": -0.471, "largest_force_left_eV_per_angstrom": 0.296, "dopants": {"La": {"effective_coordination_number": 5.9, "oxygen_bond_angstrom": 2.444, "share_of_its_oxygens_on_Si": 0.39, "share_of_its_oxygens_on_Hf": 0.48}, "Nb": {"effective_coordination_number": 4.68, "oxygen_bond_angstrom": 1.936, "share_of_its_oxygens_on_Si": 0.17, "share_of_its_oxygens_on_Hf": 0.61}}, "Si_O_Si_bridges": 43, "oxygens_on_one_Si": 10, "O_O_bonds": 0}, "HSE06_on_that_structure": {"vacuum_step_hafnia_less_silica_eV": -1.262, "slab_gap_eV": 4.612}, "structure_from_the_learned_potentials": {"cell_angstrom": [10.5, 10.5, 29.0], "elements": "O O Si O Si O Si O O O O Si O Si O O Si O O O O O O Si O O O O Si O O O Si Si Si O O Si O O Si O Si O O Si Si O O Si O Si Si O Si Si O O O O O O O O O O O Si O O Si Si O O Hf Hf O O O Hf Hf O O O O Hf Hf O Hf O Hf Hf O O O O O O O Hf Hf O O O O O O O O O Hf Hf O O O Hf Hf O O Hf O Hf O O O O Hf O Hf Hf O Hf Hf O O O O O Hf O Hf O O O Nb O La O O O O Nb La La Nb O O Nb O O O O O O O O La O", "tags": "000011001110110101010000001100001000010110110011101011110100011001001010111221221112122122212111212211112111122112121222212221112221122212121221111111111111111111111111", "positions_angstrom": [[2.664, 7.051, 7.223], [5.564, 3.476, 7.695], [6.219, 0.589, 6.725], [2.446, 10.055, 8.635], [5.102, 2.441, 11.523], [7.373, 9.925, 9.757], [6.163, 3.412, 6.194], [1.375, 8.033, 5.191], [7.52, 9.792, 12.352], [6.722, 6.729, 9.862], [9.532, 7.968, 11.965], [8.824, 4.387, 7.012], [5.25, 6.318, 11.877], [3.3, 1.846, 13.927], [7.292, 1.156, 7.837], [9.086, 4.413, 11.272], [5.41, 6.345, 5.701], [4.053, 7.105, 9.568], [6.736, 7.254, 5.392], [9.85, 0.035, 9.086], [0.376, 8.959, 7.442], [8.032, 5.595, 7.692], [9.531, 3.603, 8.253], [0.558, 3.048, 8.275], [3.46, 4.846, 8.273], [6.916, 9.828, 5.99], [3.726, 2.224, 12.393], [5.723, 0.946, 11.256], [0.179, 8.973, 5.844], [4.008, 6.889, 5.007], [3.392, 2.081, 8.295], [5.607, 4.732, 5.377], [0.183, 4.457, 11.025], [7.649, 8.38, 6.182], [3.836, 6.4, 8.15], [9.908, 4.815, 5.872], [5.872, 1.86, 5.728], [9.089, 9.381, 12.775], [5.21, 6.528, 7.299], [0.821, 8.567, 10.044], [1.254, 4.198, 13.95], [7.77, 8.082, 7.793], [5.3, 7.254, 10.594], [9.273, 6.95, 9.564], [9.162, 8.438, 5.545], [3.307, 0.58, 7.672], [7.908, 6.816, 8.744], [2.66, 3.422, 19.22], [7.776, 1.691, 14.662], [0.934, 4.253, 5.766], [0.683, 6.021, 10.945], [4.21, 3.451, 8.559], [8.272, 0.646, 9.135], [9.09, 9.066, 14.362], [0.755, 9.658, 8.831], [6.486, 10.013, 11.104], [0.987, 2.714, 5.145], [4.723, 3.262, 10.152], [1.383, 4.032, 7.296], [1.86, 5.415, 5.133], [4.829, 0.07, 7.421], [0.857, 3.428, 9.871], [8.335, 1.818, 10.215], [2.594, 0.757, 6.218], [7.766, 3.491, 6.213], [4.925, 10.416, 20.251], [0.278, 0.039, 5.337], [2.464, 6.873, 5.603], [5.409, 8.819, 10.999], [0.528, 1.597, 7.526], [10.362, 7.414, 10.652], [1.073, 1.298, 5.996], [10.211, 4.944, 18.0], [6.232, 3.213, 12.501], [6.247, 7.013, 18.703], [2.5, 8.654, 23.573], [1.03, 8.657, 22.179], [0.223, 1.727, 18.629], [9.0, 8.666, 21.972], [2.502, 1.652, 23.572], [8.993, 8.471, 19.889], [9.906, 10.378, 20.278], [4.929, 3.385, 20.382], [1.354, 10.406, 23.993], [7.117, 7.33, 14.095], [2.501, 5.15, 23.57], [10.418, 3.404, 22.457], [10.207, 3.483, 20.414], [7.755, 5.156, 23.557], [3.799, 6.903, 23.942], [5.164, 6.905, 22.467], [3.661, 1.656, 19.846], [3.798, 10.404, 23.948], [4.804, 8.554, 18.389], [10.239, 6.824, 20.279], [10.111, 8.709, 18.244], [9.001, 1.655, 21.975], [5.095, 1.745, 18.43], [1.033, 5.153, 22.174], [5.162, 10.405, 22.469], [9.069, 5.114, 19.756], [7.235, 8.952, 19.089], [2.751, 5.378, 16.575], [9.197, 6.649, 16.103], [3.746, 8.659, 21.987], [6.756, 3.273, 16.638], [2.516, 6.809, 19.435], [7.754, 3.391, 19.865], [4.989, 10.354, 16.504], [6.276, 8.656, 22.173], [5.165, 3.404, 22.466], [9.167, 1.817, 19.845], [2.38, 10.41, 19.708], [6.278, 1.653, 22.18], [7.756, 6.71, 19.996], [10.42, 6.905, 22.455], [3.513, 8.609, 19.847], [9.051, 6.908, 23.925], [6.608, 10.403, 23.991], [7.753, 8.656, 23.558], [9.004, 5.157, 21.972], [3.608, 5.13, 19.864], [1.354, 3.405, 23.993], [9.05, 10.408, 23.935], [3.75, 1.652, 21.986], [10.13, 0.366, 16.416], [0.88, 10.359, 18.222], [5.104, 5.191, 18.497], [7.756, 1.654, 23.562], [10.416, 10.408, 22.46], [3.798, 3.4, 23.942], [3.244, 9.88, 15.969], [6.015, 10.322, 18.179], [6.278, 5.156, 22.172], [6.609, 3.408, 23.988], [1.357, 6.902, 23.988], [2.275, 0.914, 17.055], [9.049, 3.406, 23.928], [6.222, 3.227, 14.726], [3.75, 5.151, 21.986], [6.24, 3.474, 18.587], [1.032, 1.656, 22.177], [6.61, 6.907, 23.986], [7.788, 1.196, 18.292], [8.7, 4.656, 16.385], [6.609, 7.362, 16.779], [8.842, 2.105, 12.317], [5.192, 5.06, 14.744], [9.959, 0.161, 12.412], [7.936, 4.544, 14.624], [4.894, 6.944, 20.389], [8.472, 1.035, 16.339], [1.319, 3.081, 17.066], [7.311, 5.695, 12.465], [7.913, 7.985, 15.556], [2.323, 5.432, 13.8], [2.062, 2.837, 14.44], [3.616, 6.009, 15.079], [7.518, 9.865, 16.483], [2.9, 0.324, 14.232], [0.231, 4.48, 15.156], [0.699, 3.803, 12.466], [9.322, 2.91, 16.66], [4.55, 2.251, 14.866], [3.543, 7.845, 15.241], [2.114, 8.887, 17.395], [0.927, 6.894, 17.527], [7.688, 5.16, 17.999]]}, "structure_after_r2SCAN": {"cell_angstrom": [10.5, 10.5, 29.0], "elements": "O O Si O Si O Si O O O O Si O Si O O Si O O O O O O Si O O O O Si O O O Si Si Si O O Si O O Si O Si O O Si Si O O Si O Si Si O Si Si O O O O O O O O O O O Si O O Si Si O O Hf Hf O O O Hf Hf O O O O Hf Hf O Hf O Hf Hf O O O O O O O Hf Hf O O O O O O O O O Hf Hf O O O Hf Hf O O Hf O Hf O O O O Hf O Hf Hf O Hf Hf O O O O O Hf O Hf O O O Nb O La O O O O Nb La La Nb O O Nb O O O O O O O O La O", "tags": "000011001110110101010000001100001000010110110011101011110100011001001010111221221112122122212111212211112111122112121222212221112221122212121221111111111111111111111111", "positions_angstrom": [[2.664, 7.051, 7.223], [5.564, 3.476, 7.695], [6.219, 0.589, 6.725], [2.446, 10.055, 8.635], [5.21, 2.269, 11.337], [7.459, 9.814, 9.635], [6.163, 3.412, 6.194], [1.375, 8.033, 5.191], [7.694, 9.832, 12.202], [6.69, 6.626, 9.849], [9.715, 7.961, 11.938], [8.824, 4.387, 7.012], [5.154, 6.24, 11.896], [3.51, 1.601, 13.747], [7.292, 1.156, 7.837], [9.187, 4.385, 11.102], [5.41, 6.345, 5.701], [4.052, 7.108, 9.568], [6.736, 7.254, 5.392], [9.899, 0.034, 9.086], [0.376, 8.959, 7.442], [8.032, 5.595, 7.692], [9.531, 3.603, 8.253], [0.558, 3.048, 8.275], [3.46, 4.846, 8.273], [6.916, 9.828, 5.99], [3.861, 2.01, 12.219], [5.728, 0.784, 10.963], [0.179, 8.973, 5.844], [4.008, 6.889, 5.007], [3.392, 2.081, 8.295], [5.607, 4.732, 5.377], [0.275, 4.446, 10.928], [7.649, 8.38, 6.182], [3.836, 6.4, 8.15], [9.908, 4.815, 5.872], [5.872, 1.86, 5.728], [9.246, 9.391, 12.626], [5.21, 6.528, 7.299], [0.887, 8.517, 9.976], [1.577, 4.01, 13.7], [7.77, 8.082, 7.793], [5.284, 7.183, 10.622], [9.244, 6.953, 9.599], [9.162, 8.438, 5.545], [3.307, 0.58, 7.672], [7.897, 6.81, 8.745], [3.053, 2.988, 18.694], [8.033, 1.288, 14.336], [0.934, 4.253, 5.766], [0.781, 5.995, 10.84], [4.21, 3.451, 8.559], [8.305, 0.605, 9.085], [9.25, 9.156, 14.244], [0.785, 9.65, 8.821], [6.602, 9.921, 10.991], [0.987, 2.714, 5.145], [4.778, 3.253, 10.11], [1.383, 4.032, 7.296], [1.86, 5.415, 5.133], [4.829, 0.07, 7.421], [0.945, 3.385, 9.826], [8.323, 1.762, 10.17], [2.594, 0.757, 6.218], [7.766, 3.491, 6.213], [5.31, 9.982, 19.683], [0.278, 0.039, 5.337], [2.464, 6.873, 5.603], [5.54, 8.715, 11.041], [0.528, 1.597, 7.526], [10.434, 7.382, 10.599], [1.073, 1.298, 5.996], [10.672, 4.499, 17.537], [6.413, 2.933, 12.27], [6.625, 6.576, 18.253], [2.871, 8.178, 23.038], [1.401, 8.181, 21.644], [0.625, 1.28, 18.201], [9.372, 8.189, 21.437], [2.873, 1.176, 23.037], [9.381, 7.982, 19.379], [10.31, 9.897, 19.737], [5.289, 2.911, 19.855], [1.726, 9.929, 23.458], [7.524, 7.18, 13.616], [2.872, 4.674, 23.035], [10.789, 2.927, 21.922], [10.59, 3.021, 19.888], [8.126, 4.679, 23.022], [4.17, 6.426, 23.407], [5.535, 6.428, 21.932], [4.015, 1.139, 19.235], [4.169, 9.927, 23.412], [5.218, 8.126, 17.858], [10.628, 6.359, 19.771], [10.522, 8.234, 17.741], [9.372, 1.178, 21.44], [5.587, 1.318, 17.927], [1.404, 4.676, 21.639], [5.533, 9.928, 21.934], [9.49, 4.673, 19.263], [7.611, 8.493, 18.666], [3.305, 5.1, 15.992], [9.534, 6.309, 15.664], [4.118, 8.182, 21.451], [7.224, 3.037, 16.227], [2.881, 6.288, 18.883], [8.145, 2.926, 19.389], [5.499, 9.962, 15.972], [6.648, 8.179, 21.638], [5.536, 2.927, 21.931], [9.529, 1.369, 19.335], [2.709, 9.902, 19.474], [6.65, 1.176, 21.645], [8.132, 6.255, 19.542], [10.791, 6.428, 21.92], [3.838, 8.117, 19.25], [9.423, 6.431, 23.39], [6.979, 9.926, 23.456], [8.125, 8.179, 23.023], [9.376, 4.68, 21.436], [3.996, 4.666, 19.349], [1.725, 2.928, 23.458], [9.421, 9.931, 23.4], [4.122, 1.175, 21.451], [10.78, -0.04, 16.025], [1.271, 9.89, 17.967], [5.52, 4.757, 18.012], [8.127, 1.177, 23.027], [10.787, 9.931, 21.924], [4.17, 2.924, 23.407], [3.687, 9.516, 15.718], [6.45, 9.904, 17.721], [6.65, 4.679, 21.637], [6.98, 2.932, 23.452], [1.728, 6.425, 23.453], [2.964, 0.523, 17.104], [9.42, 2.93, 23.393], [6.524, 2.841, 14.429], [4.122, 4.674, 21.451], [6.631, 3.055, 18.152], [1.404, 1.179, 21.642], [6.981, 6.43, 23.451], [8.304, 0.748, 17.701], [9.124, 4.189, 15.928], [6.9, 6.86, 16.266], [9.122, 2.079, 12.189], [5.703, 4.782, 14.302], [10.196, 0.118, 12.279], [8.363, 4.084, 14.148], [5.248, 6.498, 19.852], [9.024, 0.395, 15.775], [1.712, 2.629, 16.711], [7.29, 5.376, 12.229], [8.231, 7.604, 15.212], [2.728, 5.097, 13.35], [2.22, 2.558, 14.168], [4.097, 5.774, 14.505], [7.956, 9.344, 16.239], [3.143, 0.086, 14.107], [0.663, 4.406, 14.96], [0.771, 3.713, 12.328], [9.754, 2.428, 16.057], [4.741, 2.079, 14.68], [3.867, 7.591, 14.802], [2.626, 8.455, 17.218], [1.338, 6.442, 16.9], [8.174, 4.769, 17.562]]}, "run_times": ["melt and quench of 2 cells with the learned potential PET-MAD, 64 runs (168 atoms): 2,417 to 5,120 s each on 4 vCPUs (AMD EPYC, Intel Xeon).", "r²SCAN relaxation, 127 runs (168 atoms): 125 to 1,059 s each on 16 vCPUs (AMD EPYC, Intel Xeon).", "HSE06 single point, 4 runs (168 atoms): 414 to 1,059 s each on 16 vCPUs (AMD EPYC, Intel Xeon)."]}